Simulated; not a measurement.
{"series": "Ions by the loss of X from Al(iPr)X, in the gas", "what_changes": "the ligand X", "about": "These values are gathered from the members' own records, and the series may have further members that aren't given here. A pair of members is compared in the methods that have both. The methods disagree on it if two put it in opposite orders, each by more than any stated margin, and it's otherwise too close to tell if one is within that margin. Signs are counted likewise. A percentage is null where the mean size is within the margin. Agreement between methods doesn't show that they're right.", "quantities": [{"quantity": "the threshold at 0 K of dissociative attachment, with the electron on what is lost, in eV", "methods_and_checks": ["A threshold is the least energy that an electron has to bring for the parts at rest, with no barrier or resonance calculated, and a negative one means that the step gives out energy. Single points in PySCF, in a triple-zeta basis with diffuse functions (quadruple zeta for CCSD(T)), on ωB97X-D3(BJ) structures, with a shared spin–orbit shift and, unless the value is vertical, zero-point energy. A member may never have been made. Each ion has the lowest form that any start reached. Other isomers weren't searched for, and may lie lower. Thresholds of attachment aren't checked against measurements."], "members": [{"member": "e⁻ + AlH(iPr) → Al(iPr) + H⁻ (X = H)", "ωB97M-V": 1.12, "PBE0-D3(BJ)": 1.46, "r²SCAN-D4": 1.57, "B2GP-PLYP-D3(BJ)": 1.46, "CCSD(T)": 1.24}, {"member": "e⁻ + AlMe(iPr) → Al(iPr) + CH3⁻ (X = Me)", "ωB97M-V": 1.75, "PBE0-D3(BJ)": 2.07, "r²SCAN-D4": 2.16, "B2GP-PLYP-D3(BJ)": 1.91, "CCSD(T)": 1.8}, {"member": "e⁻ + Al(iPr)2 → Al(iPr) + iPr⁻ (X = iPr, isopropyl)", "ωB97M-V": 1.63, "PBE0-D3(BJ)": 1.91, "r²SCAN-D4": 1.95, "B2GP-PLYP-D3(BJ)": 1.79, "CCSD(T)": 1.68}, {"member": "e⁻ + Al(iPr)Cl → Al(iPr) + Cl⁻ (X = Cl)", "ωB97M-V": 0.02, "PBE0-D3(BJ)": 0.29, "r²SCAN-D4": 0.45, "B2GP-PLYP-D3(BJ)": 0.18, "CCSD(T)": 0.1}], "agreement": {"margin": 0.05, "all methods": {"on_each_member's_sign": {"agree": 3, "disagree": 0, "too_close_to_tell": 1}, "on_each_pair's_order": {"agree": 6, "disagree": 0}}, "PBE0-D3(BJ) against ωB97M-V": {"on_each_member's_sign": {"agree": 3, "disagree": 0, "too_close_to_tell": 1}, "on_each_pair's_order": {"agree": 6, "disagree": 0}, "mean_difference": 0.302, "mean_absolute_difference_as_percent_of_the_mean_size": 26.8, "mean_absolute_difference_in_changes_between_members_as_percent_of_their_mean_size": 4.4}, "r²SCAN-D4 against ωB97M-V": {"on_each_member's_sign": {"agree": 3, "disagree": 0, "too_close_to_tell": 1}, "on_each_pair's_order": {"agree": 6, "disagree": 0}, "mean_difference": 0.403, "mean_absolute_difference_as_percent_of_the_mean_size": 35.6, "mean_absolute_difference_in_changes_between_members_as_percent_of_their_mean_size": 7.2}, "B2GP-PLYP-D3(BJ) against ωB97M-V": {"on_each_member's_sign": {"agree": 3, "disagree": 0, "too_close_to_tell": 1}, "on_each_pair's_order": {"agree": 6, "disagree": 0}, "mean_difference": 0.205, "mean_absolute_difference_as_percent_of_the_mean_size": 18.1, "mean_absolute_difference_in_changes_between_members_as_percent_of_their_mean_size": 9.5}, "CCSD(T) against ωB97M-V": {"on_each_member's_sign": {"agree": 3, "disagree": 0, "too_close_to_tell": 1}, "on_each_pair's_order": {"agree": 6, "disagree": 0}, "mean_difference": 0.075, "mean_absolute_difference_as_percent_of_the_mean_size": 6.6, "mean_absolute_difference_in_changes_between_members_as_percent_of_their_mean_size": 4.2}}}, {"quantity": "the threshold at 0 K of dissociative ionisation, in eV", "methods_and_checks": ["A threshold is the least energy that an electron has to bring for the parts at rest, with no barrier or resonance calculated, and a negative one means that the step gives out energy. Single points in PySCF, in a triple-zeta basis with diffuse functions (quadruple zeta for CCSD(T)), on ωB97X-D3(BJ) structures, with a shared spin–orbit shift and, unless the value is vertical, zero-point energy. A member may never have been made. Each ion has the lowest form that any start reached. Other isomers weren't searched for, and may lie lower. The check that follows covers only the members that are marked as within it. On 16 measured thresholds of dissociative ionisation (of halomethanes, three hydrides and three carbonyls), ωB97M-V is off by a mean of 0.25 eV (2.1%), which passes the limit of 3% that was set beforehand, as do its trends."], "members": [{"member": "e⁻ + AlH(iPr) → Al(iPr)⁺ + H + 2 e⁻ (X = H)", "ωB97M-V": 9.03, "PBE0-D3(BJ)": 9.1, "r²SCAN-D4": 9.24, "B2GP-PLYP-D3(BJ)": 9.1, "CCSD(T)": 9.29}, {"member": "e⁻ + AlMe(iPr) → Al(iPr)⁺ + CH3 + 2 e⁻ (X = Me)", "ωB97M-V": 8.94, "PBE0-D3(BJ)": 9.05, "r²SCAN-D4": 9.02, "B2GP-PLYP-D3(BJ)": 8.99, "CCSD(T)": 9.17}, {"member": "e⁻ + Al(iPr)2 → Al(iPr)⁺ + iPr + 2 e⁻ (X = iPr, isopropyl)", "ωB97M-V": 8.48, "PBE0-D3(BJ)": 8.55, "r²SCAN-D4": 8.52, "B2GP-PLYP-D3(BJ)": 8.57, "CCSD(T)": 8.77}, {"member": "e⁻ + Al(iPr)Cl → Al(iPr)⁺ + Cl + 2 e⁻ (X = Cl)", "ωB97M-V": 10.74, "PBE0-D3(BJ)": 10.86, "r²SCAN-D4": 11.01, "B2GP-PLYP-D3(BJ)": 10.82, "CCSD(T)": 10.94}], "agreement": {"margin": 0.05, "all methods": {"on_each_member's_sign": {"agree": 4, "disagree": 0}, "on_each_pair's_order": {"agree": 5, "disagree": 0, "too_close_to_tell": 1}}, "PBE0-D3(BJ) against ωB97M-V": {"on_each_member's_sign": {"agree": 4, "disagree": 0}, "on_each_pair's_order": {"agree": 5, "disagree": 0, "too_close_to_tell": 1}, "mean_difference": 0.0925, "mean_absolute_difference_as_percent_of_the_mean_size": 1.0, "mean_absolute_difference_in_changes_between_members_as_percent_of_their_mean_size": 2.8}, "r²SCAN-D4 against ωB97M-V": {"on_each_member's_sign": {"agree": 4, "disagree": 0}, "on_each_pair's_order": {"agree": 6, "disagree": 0}, "mean_difference": 0.15, "mean_absolute_difference_as_percent_of_the_mean_size": 1.6, "mean_absolute_difference_in_changes_between_members_as_percent_of_their_mean_size": 11.9}, "B2GP-PLYP-D3(BJ) against ωB97M-V": {"on_each_member's_sign": {"agree": 4, "disagree": 0}, "on_each_pair's_order": {"agree": 6, "disagree": 0}, "mean_difference": 0.0725, "mean_absolute_difference_as_percent_of_the_mean_size": 0.8, "mean_absolute_difference_in_changes_between_members_as_percent_of_their_mean_size": 1.9}, "CCSD(T) against ωB97M-V": {"on_each_member's_sign": {"agree": 4, "disagree": 0}, "on_each_pair's_order": {"agree": 6, "disagree": 0}, "mean_difference": 0.245, "mean_absolute_difference_as_percent_of_the_mean_size": 2.6, "mean_absolute_difference_in_changes_between_members_as_percent_of_their_mean_size": 4.4}}}]}